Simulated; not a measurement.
{"title": "CH₃F breaking the Si–O back bond of (*O)₂(*S)SiF, on α-cristobalite SiO₂(101) with 4.9 single silanols per nm²", "sort": "cleavage of a back bond", "process": "chemical etching, by neutral molecules or atoms in a vacuum, with no ions, light or solvent", "equation": "(*O)₂(*S)SiF + CH₃F(g) → (*O)(*S)SiF₂ + *OCH₃", "notation": "A star marks an atom that is bound to the rest of the solid, a dot a dangling bond, and (g) one molecule or atom in the gas.", "surface": "α-cristobalite SiO₂(101) with 4.9 single silanols per nm². S took the place of one of the O atoms that bind the reacting atom to the solid. On the reacting Si atom, F took the place of OH.", "molecules": ["CH₃F, fluoromethane"], "series": [{"series": "A molecule breaks one of a surface atom's bonds (the proton's relay: none; the surface: α-cristobalite SiO₂(101) with 4.9 single silanols per nm²; the site: 1; the bond: to *O (a back bond); the atom's end groups: F; the atom's bonds to the solid: 3; the atom's replaced neighbours: 1 S)", "what_changes": "the etchant", "here": "CH₃F"}, {"series": "A molecule breaks one of a surface atom's bonds (the etchant: CH₃F; the proton's relay: none; the surface: α-cristobalite SiO₂(101) with 4.9 single silanols per nm²; the site: 1; the atom's end groups: F; the atom's bonds to the solid: 3; the atom's replaced neighbours: 1 S; the kind of bond: one to the solid)", "what_changes": "the bond", "here": "to *O (a back bond)"}, {"series": "A molecule breaks one of a surface atom's bonds (the etchant: CH₃F; the proton's relay: none; the surface: α-cristobalite SiO₂(101) with 4.9 single silanols per nm²; the site: 1; the atom's end groups: F; the atom's bonds to the solid: 3; the kind of bond: one to the solid)", "what_changes": "the atom's replaced neighbours, and where an atom has unlike bonds the one that breaks", "here": "1 S, bond to *O (a back bond)"}], "method": {"slab": "The slab was cut from the bulk crystal, with two sheets of tetrahedra. Its lowest layers are held at the bulk's places, and their cut bonds are capped with H. Its top was annealed with the learned potential PET-MAD-S 1.6, and r²SCAN+rVV10 then chose among several forms. For this record DFT relaxed all but the 40 held atoms of the slab's 111 (Si₃₂H₁₅SO₆₂F), in a periodic cell of 12.86 by 12.86 Å at 99° (1.63 nm²) that is 22.5 Å high.", "dft": "Plane-wave PAW DFT, with a cutoff of 570 eV (around which the plane waves fade out), the Γ point alone, Gaussian smearing of 0.01 eV and a dipole correction. Each gas is one molecule in a box, at the same cutoff. Structures were converged on r²SCAN+rVV10's own forces, to 0.03 eV/Å unless a doubt says otherwise, by our optimiser, in which a learned potential only chooses the next point. Each energy is then a single point with a search for lower electronic states, magnetic ones included. The values in HSE06-D3(BJ), rev-vdW-DF2, RPBE and ωB97M-V are such single points on r²SCAN+rVV10's structures, and not those methods' own minima or saddles. RPBE has no dispersion term, so can put a state that dispersion binds, as it does a large adsorbed molecule, far too high.", "search": "Paths were searched with the potential PET-MAD (PET-MAD-S 1.6, learned from r²SCAN without spin), with D3(BJ) added. From 2 choices of reacting atoms it relaxed 240 poses with the bonds half made, tried to climb from 4 of them to saddles, and drove the bonds from 78 other starts, and found 0 paths. A path, or another reaction altogether, may exist. Beside those counts, a second search from 24 new starts, with another learned potential, offered DFT no further path.", "zero_point_terms": "They are harmonic, from the vibrations of 11 atoms at and around the reacting bonds, with all the others held.", "warnings": "The optimiser's points go through the program's interface for dynamics, which can warn of a trajectory's energy whenever the search jumps to an unrelated structure. A real change of electronic state at a given structure shows against its single point, and is then listed as a doubt."}, "known_errors": ["Where 17 saddles from the same search were set against experiments, mostly for small molecules on silicon and metals, r²SCAN+rVV10's energy from the gas was off by 0.38 eV on average (70% of their mean size), and too low in 16. Against seven measured activation energies of eliminations from silanes, halodisilanes and germanes in the gas, r²SCAN+rVV10 with zero-point terms was off by 0.18 eV on average (8%), and missed our mark on the changes between like reactions (0.28 eV off, or about 100% of their mean size). On those molecules ωB97M-V (7%) and CCSD(T) (5%) met our marks. The highest step of one atom's removal didn't predict the measured activation energies of eight whole etches of Si and SiO₂, and missed our mark. Three of those, all by halogens or their atoms, had a stage for which no path to a stable product was found, and the other five were off by 0.8 eV on average (about 80%).", "In a random 44 steps with a whole barrier, a harder search from another seed moved that by a mean 0.04 eV (3%), and lowered no highest saddle by over 0.05 eV, but in two it found only a barrier 0.3 or 0.5 eV (5 or 48%) higher. Of eight with a partial or stray path, it lowered one by 1.05 eV (75% of those barriers' mean). Of 11 with no barrier, it gave a saddle in one. ", "Energies are electronic ones, extrapolated to no smearing, with no zero-point, thermal or entropy terms and no spin–orbit coupling. They hold for this slab and coverage, and the slab's size wasn't varied for this case."], "reacting_bonds": {"mechanism_searched": "The reacting Si atom gains F, and the O atom from which it parts gains CH₃.", "where_the_product's_search_began": "directly", "bonds_to_form": ["Si81–F116", "O57–C112"], "bonds_to_break": ["F116–C112", "Si81–O57"]}, "outcome": "No path for this step was found, so the barrier is unknown. The search ended thus: “The search with the potential found no path.” The product is the lowest that a separate search with the potential found, relaxed by DFT.", "values": [{"quantity": "barrier", "definition": "No path was found.", "eV": null}, {"quantity": "reaction energy", "definition": "The energy of the surface after the step less that of the reactants apart. It's negative where the step releases energy.", "eV": {"r²SCAN+rVV10": 0.31, "HSE06-D3(BJ)": 0.47, "rev-vdW-DF2": 0.46, "RPBE": 1.27, "ωB97M-V": 0.31}, "agreement": "The slab's 4 methods with dispersion agree on the sign, and span 0.16 eV, or 52% of r²SCAN+rVV10's value. RPBE, without dispersion, has the same sign as r²SCAN+rVV10.", "zero_point_term_to_add_eV": {"r²SCAN+rVV10": 0.1}}], "states": {"about": "All of these are r²SCAN+rVV10's, unless a key names another method. An atom's number is its place in the cell, and a bonded neighbour is any atom within about 1.3 times the sum of the covalent radii, which at a saddle can be a mere contact. Energies count from the surface before the step, with any arriving gas far away. Stiff vibrations are the harmonic ones above 1300 cm⁻¹, of the atoms around the reacting bonds alone. A slab's gap and edges are those of the whole thin slab at its k-points, surface states and underside included, so they aren't the material's own. Where a molecule has no bound empty level, its LUMO is a state of its box. The dipole is the whole cell's, and is positive where its positive end is on top.", "in_order": [{"state": "the surface before the step", "is": "a minimum", "lengths_Å": {"Si81–O57": 1.61}, "bonded_neighbours_Å": {"O57": "Si81 1.61, Si53 1.62", "Si81": "F111 1.59, O78 1.61, O57 1.61, S85 2.09"}, "bader_charges_e": {"O57": -1.68, "Si81": 3.25}, "gap_eV": {"r²SCAN+rVV10": 5.66, "HSE06-D3(BJ)": 6.43}, "band_edges_from_the_vacuum_eV": {"r²SCAN+rVV10": {"highest_filled": -7.24, "lowest_empty": -1.57}, "HSE06-D3(BJ)": {"highest_filled": -7.82, "lowest_empty": -1.4}}, "dipole_e_Å": -0.12, "angles_deg": {"Si81–O57–Si53": 140}}, {"state": "the arriving gas", "is": "a molecule of CH₃F", "lengths_Å": {"F116–C112": 1.39}, "stiff_vibrations_per_cm": [1481, 1491, 1491, 3025, 3110, 3112], "bonded_neighbours_Å": {"C112": "H114 1.09, H115 1.09, H113 1.09, F116 1.39", "F116": "C112 1.39"}, "bader_charges_e": {"C112": 0.62, "F116": -0.67}, "homo_lumo_gap_eV": {"r²SCAN+rVV10": 8.36, "HSE06-D3(BJ)": 9.09}}, {"state": "the surface after the step", "is": "a minimum", "energy_eV": 0.31, "lengths_Å": {"Si81–F116": 1.58, "O57–C112": 1.43, "F116–C112": 3.02, "Si81–O57": 3.55}, "stiff_vibrations_per_cm": [1471, 1496, 1546, 3051, 3172, 3210], "bonded_neighbours_Å": {"O57": "C112 1.43, Si53 1.62", "Si81": "F111 1.57, F116 1.58, O78 1.60, S85 2.09", "C112": "H114 1.08, H113 1.08, H115 1.09, O57 1.43", "F116": "Si81 1.58"}, "bader_charges_e": {"O57": -1.41, "Si81": 3.26, "C112": 0.51, "F116": -0.87, "sum over the atoms from the gas": -0.3}, "gap_eV": {"r²SCAN+rVV10": 5.64, "HSE06-D3(BJ)": 6.4}, "band_edges_from_the_vacuum_eV": {"r²SCAN+rVV10": {"highest_filled": -7.12, "lowest_empty": -1.48}, "HSE06-D3(BJ)": {"highest_filled": -7.74, "lowest_empty": -1.33}}, "dipole_e_Å": -0.02}]}, "structures": {"about": "Positions in Å of the reacting groups and the atoms that hold them, with the vacuum along +z. The minima and saddles are r²SCAN+rVV10's. The slab is periodic in its plane, so two bonded atoms may be printed a cell apart.", "the surface before the step": "Si53 6.27 9.92 11.29; O57 5.23 11.13 11.63; O78 3.62 13.06 12.40; Si81 4.89 12.16 12.82; S85 6.46 13.35 13.52; F111 4.42 11.33 14.09", "the surface after the step": "Si53 6.31 9.85 11.31; O57 5.13 10.88 11.72; O78 3.70 13.56 12.43; Si81 4.63 13.77 13.73; S85 6.62 13.16 13.51; F111 4.55 15.23 14.29; C112 4.60 10.63 13.03; H113 4.14 9.65 13.08; H114 3.83 11.36 13.23; H115 5.37 10.70 13.79; F116 4.02 12.91 14.91"}, "run_times": ["relaxations with the learned potential PET-MAD and D3(BJ) (111 atoms): 95 s on 8 vCPUs (AMD EPYC).", "r²SCAN+rVV10 relaxation, with the learned potential PET-MAD choosing the steps, 9 runs (111 to 116 atoms): 31 to 213 s each on 16 vCPUs (AMD EPYC, Intel Xeon).", "r²SCAN+rVV10 single point, with a search for lower electronic states, 9 runs (111 to 116 atoms): 42 to 123 s each on 16 vCPUs (AMD EPYC, Intel Xeon).", "search for the lowest product with the learned potential PET-MAD and D3(BJ) (116 atoms): 381 s on 16 vCPUs (AMD EPYC).", "search for the step's paths with the learned potential PET-MAD and D3(BJ), 2 runs (116 atoms): 6,796 to 19,514 s each on 16 vCPUs (AMD EPYC, Intel Xeon).", "starts for a second search with the learned potential PET-MAD and D3(BJ), 2 runs (116 atoms): 350 to 367 s each on 8 vCPUs (AMD EPYC, Intel Xeon).", "searches for saddles and their ends with a learned potential, and not DFT, 2 runs (116 atoms): 231 to 246 s each on one shared H100.", "single points on a second search's paths with the learned potential PET-MAD and D3(BJ) (116 atoms): 51 s on 4 vCPUs (Intel Xeon).", "r²SCAN+rVV10 relaxation of a molecule in the DFT code, with the learned potential PET-MAD choosing the steps (5 atoms): 12 s on 8 vCPUs (AMD EPYC).", "r²SCAN+rVV10 single point of a molecule in the DFT code, with a search for lower electronic states (5 atoms): 22 s on 8 vCPUs (AMD EPYC).", "r²SCAN+rVV10 search for saddles and their ends in the DFT code, with the learned potential PET-MAD choosing the steps (116 atoms): 1,995 s on 16 vCPUs (AMD EPYC).", "rev-vdW-DF2 single point of a molecule in the DFT code, with a search for lower electronic states (5 atoms): 15 s on 8 vCPUs (AMD EPYC).", "RPBE single point of a molecule in the DFT code, with a search for lower electronic states (5 atoms): 9 s on 8 vCPUs (AMD EPYC).", "HSE06-D3(BJ) single point of a molecule in the DFT code, with a search for lower electronic states (5 atoms): 16 s on 8 vCPUs (AMD EPYC).", "ωB97M-V single point of a molecule in the DFT code, with a search for lower electronic states (5 atoms): 39 s on 8 vCPUs (AMD EPYC).", "rev-vdW-DF2 single point, with a search for lower electronic states, 5 runs (111 to 116 atoms): 29 to 134 s each on 16 vCPUs (AMD EPYC, Intel Xeon).", "RPBE single point, with a search for lower electronic states, 5 runs (111 to 116 atoms): 24 to 92 s each on 16 vCPUs (AMD EPYC, Intel Xeon).", "HSE06-D3(BJ) single point, with a search for lower electronic states, 2 runs (111 atoms): 13 to 14 s each on one H200.", "ωB97M-V single point, with a search for lower electronic states (111 atoms): 25 s on one H200.", "HSE06-D3(BJ) single point, with a search for lower electronic states, 3 runs (116 atoms): 233 to 608 s each on 16 vCPUs (AMD EPYC, Intel Xeon).", "ωB97M-V single point, with a search for lower electronic states, 3 runs (116 atoms): 404 to 1,405 s each on 16 vCPUs (AMD EPYC 9R45, Intel Xeon).", "r²SCAN+rVV10 force constants by finite differences in the DFT code, 5 runs (111 to 116 atoms): 261 to 1,117 s each on 16 vCPUs (AMD EPYC, AMD EPYC 9R45, Intel Xeon).", "r²SCAN+rVV10 force constants by finite differences in the DFT code (5 atoms): 70 s on 8 vCPUs (AMD EPYC).", "ωB97M-V single point, with a search for lower electronic states (111 atoms): 31 s on one H100."]}